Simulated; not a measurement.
{"formula": "FeCoAlSi", "space_group": "Pmmm", "property": "magnetic ordering temperature, exchange couplings and magnons", "method": {"name": "r²SCAN linear response, with a classical Monte Carlo", "program": "The DFT code and UppASD 6.0.2"}, "notes": ["The spins are turned slightly, with all the electrons free to relax, and the energy is mapped on E = −Σ J e·e over pairs of unit vectors, so a positive J favours parallel spins.", "The response is on a k-mesh of 2,600 points, with 52 empty bands and a smearing of 0.1 eV.", "The Curie–Weiss temperature is much rougher than an ordering temperature, and can have the wrong sign where couplings compete.", "A coupling's neighbours are the number of such pairs that an atom of its first site has, on average.", "The remaining notes are on the crystal's structure and ground state.", "r²SCAN puts the magnetic metals Cr, Fe and Co too low in energy beside many of their compounds, so one that has been made can seem unstable, most of all where that element is among its competing phases."], "caution": "Some of these results are doubtful; see the notes after them.", "structure": {"cell": {"a": 2.809, "b": 3.881, "c": 3.913}, "sites": [["Fe", "1a", 0, 0, 0], ["Co", "1g", 0, 0.5, 0.5], ["Al", "1d", 0.5, 0, 0.5], ["Si", "1f", 0.5, 0.5, 0]], "relaxed_in": "r²SCAN", "starting_structure": "a calculated one from the Alexandria database"}, "values": {"curie_temperature_K": 87, "mean_field_temperature_K": 148, "curie_weiss_temperature_K": 148, "model_keeps_the_order": true, "magnon_bandwidth_meV": 281, "mean_spins_within_spheres_μB": {"Co": 0.41}, "chief_couplings": [{"pair": "Co–Co", "distance_Å": 2.81, "neighbours": 2, "J_meV": 9.5}, {"pair": "Co–Co", "distance_Å": 3.88, "neighbours": 2, "J_meV": 0.7}, {"pair": "Co–Co", "distance_Å": 3.91, "neighbours": 2, "J_meV": -0.7}, {"pair": "Co–Co", "distance_Å": 4.82, "neighbours": 4, "J_meV": 0.5}, {"pair": "Co–Co", "distance_Å": 5.51, "neighbours": 4, "J_meV": 0.7}, {"pair": "Co–Co", "distance_Å": 5.62, "neighbours": 2, "J_meV": 5.8}, {"pair": "Co–Co", "distance_Å": 8.43, "neighbours": 2, "J_meV": 1.2}]}, "ground_state": {"method": "r²SCAN", "program": "dft", "energy_above_hull_meV_per_atom": 22, "magnetic_order": "ferromagnetic", "kind_of_order_is_decided_in_this_method": false}, "notes_on_the_results": {"notes": ["In this calculation it is a metal. The moment on Fe (0.19 μB) counts as induced, and not as a spin.", "All of one atom's couplings add up to: Co +38.3 meV. The model fades them out between 7 and 14 Å, and each sum is of the faded ones, though the chief couplings are given whole.", "In the model this order is stable against every small turn, so no spiral, canting or other order lies lower.", "Moments this small change their size as they turn, which the model leaves out, so the temperatures may be wrong by a factor of two or more.", "The magnons are from linear spin-wave theory without anisotropy, and the stiffness D of ħω = Dq² is 761 meV Å², the geometric mean of three principal values that run from 270 to 4700. That is an exchange stiffness A of 1.1 pJ/m. The stiffness is for the crystal's own net moment, which is 0.37 times the sum of the model's spins. With the two so far apart, neither stiffness is given as a value. The higher magnons would be broadened by the electrons' spin flips. The model holds these small moments at a fixed size, so its magnons may be far off.", "The remaining notes are on the crystal's structure and ground state.", "The magnetic order is undecided, since the lowest states are too close to rank with confidence. DFT often gives a metal weak moments that the real one lacks, so this one's may not be real."]}, "run_times": {"this_property": ["r²SCAN single point (4 atoms, 350 k-points, spin-polarised, light settings): 6 s on 4 vCPUs (AMD EPYC).", "r²SCAN single point with exchange couplings (4 atoms, 2,600 k-points, spin-polarised): 7.4 min on 16 vCPUs (AMD EPYC).", "UppASD, classical Heisenberg Monte Carlo temperature scan with the model's ground state and spin waves (1 spin and 130 couplings per cell, supercells of some thousands of spins): 18 s on 16 vCPUs (Intel Xeon).", "Together these used 2.1 vCPU-hours."]}}